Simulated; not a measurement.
{"formula": "Zr3AlN", "space_group": "Cmcm", "property": "dilute substitutional solute", "of": {"solute": "Ga"}, "method": {"name": "r²SCAN supercell, relaxed in a fixed cell and corrected for its strain", "program": "dft", "known_error": "In pure non-magnetic metals, plain r²SCAN missed 22 measured heats of solution by 0.13 eV on average and up to 0.5, 32 changes of volume by 0.6 Å³ and up to 3.8, with transition metals' the worst, and 18 bindings with a vacancy by 0.07 eV and up to 0.2, and all three heats at saturation were 0.3 to 0.7 eV too high; no compound was checked."}, "notes": ["One atom of Ga took the place of one of Al or N or Zr in a supercell of 60 atoms that repeats every 10.1 Å, and the atoms were relaxed in the fixed cell. Each of four unlike sites was calculated.", "An element's sites are numbered in the order in which the structure lists them."], "structure": {"cell": {"a": 3.37, "b": 11.54, "c": 8.996}, "sites": [["Zr", "4c", 0, 0.0451, 0.25], ["Zr", "8f", 0, 0.3733, 0.0422], ["Al", "4c", 0, 0.7474, 0.25], ["N", "4a", 0, 0, 0]], "relaxed_in": "r²SCAN", "starting_structure": "a calculated one from the Materials Project"}, "values": {"replaces": "Al", "heat_of_solution_from_its_element_eV": -1.77, "chemical_potential_of_the_replaced_atom_for_that_heat_from_its_element_eV": -1.34, "heat_of_solution_at_saturation_eV": 0.02, "change_of_volume_Å3_per_solute_atom": -1.3}, "ground_state": {"method": "r²SCAN", "program": "dft", "energy_above_hull_meV_per_atom": 0, "magnetic_order": "none"}, "notes_on_the_results": {"notes": ["Its heat of solution on Al is −1.77 eV, counted from α-Ga (space group Cmce), so dissolving it gives off heat. That is for the growth of the host that favours the solute most, with a chemical potential, counted from the element at 0 K, of −1.34 eV for Al, in equilibrium with elemental Zr and solid Zr₂N from the Materials Project. The heat would be 1.11 eV on N, 1.69 eV on Zr1 and 1.81 eV on Zr2, in the growth that favours each. So those differences needn't be site preferences. The Ga prefers the site of Al to that of N by 2.98 eV where the host is grown poorest in Al, the site of Al to that of N by 2.79 eV where it is poorest in N, and the site of Al to that of Zr1 by 2.82 eV where it is poorest in Zr. At saturation the heat on Al is 0.02 eV, with chemical potentials, counted from the elements at 0 K, of −1.66 eV for Ga and −1.19 eV for Al, in equilibrium with solid Zr₃GaN (structure by analogy). That heat depends on how stable solid Zr₃GaN really is, for which only a predicted structure was used. With little or no cost even then, it may dissolve far beyond the dilute limit, or form a compound that isn't listed.", "With the Ga on Al, relaxing moves the nearest atoms: 9 Zr by 0.01 Å inwards on average; 2 Al by 0.04 Å outwards. The Ga stays on the site, and as nearest neighbours has 9 Zr at 2.85 to 3.46 Å and 2 Al at 3.41 Å. By the cell's stress and the host's bulk modulus, each atom of Ga would shrink the crystal by 1.3 Å³, or 8% of a mean atom's volume. This state has no moments, and no run started with one on the solute.", "On N the Ga would change the volume by +19.3 Å³, and has 6 Zr at 2.53 Å. On Zr1 it would change the volume by −3.5 Å³, and has 2 N at 2.43 Å and 2 Al at 2.88 Å. On Zr2 it would change the volume by −2.1 Å³, ends 0.61 Å off the site, and has 3 Al at 2.63 to 2.91 Å, 2 N at 2.90 Å and 2 Zr at 2.95 Å.", "No site between the atoms was calculated. Each cell was relaxed again after the Ga had been pushed 0.3 Å off its place, so that no symmetry could hold it. That gained no more than 0.02 eV. A lower form may still have been missed. Zero-point motion and the entropy of vibrations are left out."]}, "run_times": {"this_property": ["Choice of a supercell: 2 s on 16 vCPUs (Intel Xeon).", "r²SCAN single point, 3 runs (10 atoms, 864 k-points): 15 to 42 s each on 4 vCPUs (AMD EPYC), summing to 99 s.", "r²SCAN relaxation in a fixed cell, 12 runs (60 atoms, 16 k-points): from 19 s (4 steps) to 60 s (6 steps) on 16 vCPUs (AMD EPYC), summing to 7.5 min.", "r²SCAN single point, 8 runs (60 atoms): from 22 s (16 k-points, spin-polarised) to 2.7 min (144 k-points) on 16 vCPUs (AMD EPYC), summing to 10 min.", "Together these used 4.9 vCPU-hours.", "Its runs, timed or not, include those on the perfect crystal, but not any shared ones behind its elements' energies and its competing phases."]}}